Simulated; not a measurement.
{"material": "amorphous SiO₂/largely crystalline HfO₂ with an oxide layer of 50% Ta and 50% V", "family": "dipole layers between amorphous silica and largely crystalline hafnia", "design": {"dopant": "Ta", "codopant": "V", "share": 50}, "added_cations_1e14_per_cm2": {"Ta": 3.63, "V": 3.63}, "method": "Learned potentials made this structure. NEP89 quenched the two films, and PET-MAD relaxed them, and then, with every mass set to 25 u, melted the middle of the stack at 5000 K, held it at 3200 K for 4.5 ps, cooled it to 1400 K in 9 ps and then to 100 K, and relaxed it. r²SCAN at 500 eV (PAW, Γ point, dipole correction) then relaxed it for up to 12 steps, towards 0.12 eV/Å. Atoms tagged 0 stayed where the potentials put them, and those tagged 2 moved as one body. The undoped stacks' and crystalline oxides' values were calculated beforehand in the DFT code, with the same PAW files. A threshold shift is the vacuum step of a blank, which is the same stack with a layer of HfO₂, less this stack's.", "check_against_measurements": "This method missed its check: for six elements, differences between mean shifts were 0.32 V off, where 0.25 was allowed and predicting no change gives 0.44. That supports a large change's direction, and not its size. The other quantities are unchecked. No measured shift was compared for V.", "limits": "There is no silicon channel, gate metal or fixed charge, and the layer was put at the interface by hand. The potentials have no explicit long-range electrostatics. PET-MAD's energies favour large dipoles more than r²SCAN's do, so it probably exaggerates differences between layers. The slab's free faces can set its gap. The melt's height is fixed by an assumed volume for each oxide, which the added thickness mostly repeats.", "note": "This is one small glass. Its step scatters from glass to glass by 0.6 to 1.2 V, depending on the layer, so only the mean of many is a prediction. A state's shares are as the DFT code divides it among the atoms, and another division would give other shares.", "zero_of_the_shifts": "The blank only adds HfO₂ to HfO₂, which should shift nothing, yet its vacuum step lies 0.26 ± 0.05 V from that of the stack with no layer, for an unknown cause. So the zero of these shifts is unsure by about that much, and those from the blank were mostly more negative than the measured ones.", "threshold_shift_of_all_cells_V": {"mean": -0.324, "standard_error": 0.056, "cells": 124, "mean_from_the_stack_with_no_layer": -0.07}, "r2SCAN": {"vacuum_step_hafnia_less_silica_eV": -1.329, "slab_gap_eV": 2.44, "highest_filled_state_shares": {"O": 0.95, "Si": 0.0, "Hf": 0.05, "V": 0.0, "Ta": 0.0}, "lowest_empty_state_shares": {"O": 0.27, "Si": 0.0, "Hf": 0.01, "V": 0.7, "Ta": 0.02}, "threshold_shift_V": -0.361, "largest_force_left_eV_per_angstrom": 0.119, "dopants": {"Ta": {"effective_coordination_number": 4.84, "oxygen_bond_angstrom": 1.922, "share_of_its_oxygens_on_Si": 0.33, "share_of_its_oxygens_on_Hf": 0.22}, "V": {"effective_coordination_number": 3.7, "oxygen_bond_angstrom": 1.702, "share_of_its_oxygens_on_Si": 0.13, "share_of_its_oxygens_on_Hf": 0.4}}, "Si_O_Si_bridges": 44, "oxygens_on_one_Si": 8, "O_O_bonds": 0}, "structure_from_the_learned_potentials": {"cell_angstrom": [10.5, 10.5, 30.0], "elements": "O O O O O O O O O Si O O Si Si O Si Si Si O O O O O O O Si O O O O O Si O O O O O O O O O O Si Si Si O Si O O O Si O O O Si Si O O Si Si Si O Si O Si Si O O Si O Si Si O Hf O O O O O O O Hf Hf O O O Hf Hf O Hf O O O Hf Hf O Hf O O O Hf O O O O O O Hf O O O O Hf O O Hf O Hf Hf O O O O Hf O Hf O O O O O Hf O Hf Hf O Hf Hf O Hf O Hf O O O O V O O Ta Ta O O Ta O V O V O V O O O O O O O Ta O O O O", "tags": "1001000100101011101011011101100011011110001100100000001011101111101100002221211212211121211222111111121212112122211111221221121112222212212221221111111111111111111111111111", "positions_angstrom": [[2.054, 2.204, 10.636], [7.977, 2.748, 6.943], [0.426, 9.484, 7.525], [1.514, 9.446, 14.66], [2.584, 2.646, 5.815], [4.185, 0.449, 6.276], [9.515, 9.741, 5.338], [0.948, 2.858, 13.248], [2.039, 4.202, 7.842], [7.746, 1.691, 8.138], [0.351, 9.131, 12.208], [6.371, 1.012, 7.682], [2.439, 1.002, 9.577], [0.568, 9.525, 5.899], [8.9, 8.296, 18.565], [5.264, 5.01, 9.703], [1.637, 6.511, 11.172], [9.56, 9.828, 8.313], [6.462, 10.262, 10.337], [1.297, 8.131, 5.401], [8.651, 6.116, 10.2], [3.965, 0.507, 9.818], [8.597, 4.931, 5.701], [8.476, 7.235, 12.609], [7.491, 2.114, 9.69], [2.07, 2.16, 12.29], [0.085, 3.268, 6.313], [8.427, 4.699, 12.367], [5.6, 7.644, 12.874], [8.351, 9.051, 7.557], [9.152, 0.88, 8.143], [5.559, 10.349, 6.934], [3.509, 2.808, 12.676], [0.261, 6.102, 11.97], [2.138, 6.81, 7.577], [1.41, 10.368, 10.033], [9.633, 9.285, 9.833], [5.544, 6.185, 10.786], [3.095, 6.728, 11.933], [9.245, 4.48, 8.285], [2.243, 1.184, 7.968], [7.773, 6.522, 7.652], [9.137, 6.026, 11.747], [4.646, 7.27, 11.598], [9.147, 3.828, 6.777], [1.614, 5.299, 5.518], [4.88, 3.119, 11.896], [8.038, 7.598, 5.316], [1.598, 0.23, 5.566], [6.657, 4.666, 8.912], [1.607, 3.85, 6.323], [4.051, 5.562, 8.835], [10.165, 6.702, 6.681], [6.602, 9.758, 5.795], [6.999, 1.181, 10.932], [1.216, 6.734, 6.242], [1.971, 0.595, 12.741], [5.667, 4.299, 12.688], [5.025, 9.771, 9.733], [2.69, 1.112, 6.398], [7.161, 4.322, 13.309], [1.785, 5.384, 10.038], [0.553, 9.168, 10.606], [4.458, 8.562, 10.635], [0.813, 10.147, 13.365], [8.066, 5.465, 8.833], [4.69, 3.667, 10.392], [8.215, 1.092, 11.995], [8.619, 6.443, 6.28], [5.19, 9.317, 8.166], [2.451, 5.576, 8.59], [8.099, 9.102, 5.946], [5.576, 3.953, 22.867], [4.107, 7.454, 24.254], [2.811, 2.207, 24.629], [4.519, 0.522, 18.919], [5.253, 9.203, 24.68], [4.232, 5.755, 20.843], [9.449, 5.935, 20.246], [8.106, 3.955, 22.677], [7.028, 5.488, 14.477], [6.693, 5.703, 23.158], [1.442, 2.206, 23.154], [1.71, 2.047, 20.944], [7.026, 5.693, 21.053], [9.494, 9.166, 20.836], [1.444, 9.205, 23.152], [8.193, 7.528, 20.544], [0.004, 2.203, 24.681], [3.113, 0.398, 20.438], [4.218, 2.145, 20.818], [2.812, 9.208, 24.627], [2.81, 5.71, 24.628], [4.106, 0.453, 24.257], [8.428, 4.023, 20.541], [1.785, 3.786, 19.034], [3.133, 3.923, 20.553], [6.034, 9.503, 17.299], [0.347, 9.054, 17.119], [2.878, 8.332, 16.679], [5.83, 9.406, 19.301], [2.857, 7.455, 22.67], [6.978, 9.298, 21.045], [5.251, 5.703, 24.68], [9.555, 2.272, 20.886], [8.061, 5.706, 24.633], [7.372, 2.833, 13.785], [5.725, 2.272, 19.385], [0.326, 3.956, 22.868], [4.507, 3.955, 19.063], [0.328, 7.456, 22.867], [0.005, 9.205, 24.68], [9.357, 7.455, 24.26], [6.551, 7.477, 19.307], [9.792, 0.543, 19.05], [0.568, 5.463, 18.989], [4.134, 5.818, 15.791], [0.366, 9.288, 19.342], [4.105, 3.953, 24.258], [8.107, 0.455, 22.675], [3.996, 6.814, 18.594], [8.063, 2.207, 24.634], [8.108, 7.454, 22.675], [0.422, 2.196, 19.382], [1.671, 5.581, 20.915], [6.694, 2.205, 23.16], [1.706, 9.298, 20.981], [7.019, 2.254, 21.061], [9.792, 3.815, 18.932], [2.856, 0.456, 22.671], [5.578, 0.455, 22.868], [9.359, 0.454, 24.258], [0.328, 0.455, 22.864], [1.442, 5.707, 23.154], [2.928, 7.355, 20.54], [5.253, 2.204, 24.684], [6.694, 9.205, 23.157], [8.411, 0.527, 20.621], [5.58, 7.454, 22.866], [9.356, 3.954, 24.261], [8.062, 9.208, 24.632], [5.724, 5.584, 19.391], [2.854, 3.955, 22.673], [0.004, 5.705, 24.682], [9.212, 2.279, 15.221], [9.953, 6.325, 17.288], [3.202, 6.708, 17.062], [1.82, 0.259, 18.724], [0.66, 3.917, 15.786], [5.494, 0.587, 16.525], [1.935, 10.11, 16.375], [4.162, 9.015, 20.44], [1.338, 7.819, 10.276], [8.175, 1.108, 13.925], [6.684, 0.756, 15.118], [9.471, 7.867, 16.987], [6.018, 7.678, 15.476], [5.862, 6.041, 15.761], [1.321, 7.46, 19.233], [0.38, 2.585, 14.996], [9.992, 0.381, 13.902], [5.758, 1.779, 11.781], [8.574, 7.942, 15.514], [7.567, 9.653, 13.57], [1.153, 1.287, 16.04], [5.783, 2.201, 17.316], [1.865, 5.812, 17.264], [7.268, 7.928, 13.873], [7.041, 0.571, 19.193], [3.671, 0.328, 16.05], [7.016, 3.97, 19.174], [6.346, 5.722, 17.285]]}, "structure_after_r2SCAN": {"cell_angstrom": [10.5, 10.5, 30.0], "elements": "O O O O O O O O O Si O O Si Si O Si Si Si O O O O O O O Si O O O O O Si O O O O O O O O O O Si Si Si O Si O O O Si O O O Si Si O O Si Si Si O Si O Si Si O O Si O Si Si O Hf O O O O O O O Hf Hf O O O Hf Hf O Hf O O O Hf Hf O Hf O O O Hf O O O O O O Hf O O O O Hf O O Hf O Hf Hf O O O O Hf O Hf O O O O O Hf O Hf Hf O Hf Hf O Hf O Hf O O O O V O O Ta Ta O O Ta O V O V O V O O O O O O O Ta O O O O", "tags": "1001000100101011101011011101100011011110001100100000001011101111101100002221211212211121211222111111121212112122211111221221121112222212212221221111111111111111111111111111", "positions_angstrom": [[2.068, 2.206, 10.613], [7.977, 2.748, 6.943], [0.426, 9.484, 7.525], [1.568, 9.487, 14.661], [2.584, 2.646, 5.815], [4.185, 0.449, 6.276], [9.515, 9.741, 5.338], [0.972, 2.892, 13.196], [2.039, 4.202, 7.842], [7.746, 1.691, 8.138], [0.386, 9.173, 12.217], [6.371, 1.012, 7.682], [2.465, 1.001, 9.567], [0.568, 9.525, 5.899], [8.979, 8.302, 18.498], [5.268, 5.022, 9.697], [1.659, 6.502, 11.187], [9.56, 9.828, 8.313], [6.484, 10.266, 10.33], [1.297, 8.131, 5.401], [8.673, 6.085, 10.206], [4.003, 0.538, 9.798], [8.597, 4.931, 5.701], [8.529, 7.195, 12.592], [7.494, 2.122, 9.685], [2.1, 2.187, 12.26], [0.085, 3.268, 6.313], [8.477, 4.637, 12.367], [5.645, 7.656, 12.852], [8.351, 9.051, 7.557], [9.152, 0.88, 8.143], [5.559, 10.349, 6.934], [3.533, 2.838, 12.655], [0.297, 6.054, 11.99], [2.138, 6.81, 7.577], [1.476, 10.339, 10.028], [9.656, 9.315, 9.841], [5.554, 6.207, 10.764], [3.125, 6.738, 11.929], [9.245, 4.48, 8.285], [2.243, 1.184, 7.968], [7.773, 6.522, 7.652], [9.178, 5.973, 11.747], [4.67, 7.293, 11.591], [9.147, 3.828, 6.777], [1.614, 5.299, 5.518], [4.906, 3.133, 11.876], [8.038, 7.598, 5.316], [1.598, 0.23, 5.566], [6.657, 4.666, 8.912], [1.607, 3.85, 6.323], [4.051, 5.562, 8.835], [10.165, 6.702, 6.681], [6.602, 9.758, 5.795], [7.013, 1.187, 10.927], [1.216, 6.734, 6.242], [2.027, 0.632, 12.74], [5.715, 4.313, 12.646], [5.041, 9.787, 9.73], [2.69, 1.112, 6.398], [7.196, 4.293, 13.298], [1.795, 5.388, 10.04], [0.574, 9.179, 10.614], [4.462, 8.589, 10.64], [0.872, 10.183, 13.37], [8.066, 5.465, 8.833], [4.699, 3.676, 10.378], [8.232, 1.123, 11.988], [8.619, 6.443, 6.28], [5.19, 9.317, 8.166], [2.451, 5.576, 8.59], [8.099, 9.102, 5.946], [5.722, 3.953, 22.808], [4.253, 7.454, 24.195], [2.957, 2.207, 24.57], [4.631, 0.526, 18.838], [5.399, 9.203, 24.621], [4.351, 5.769, 20.784], [9.574, 5.944, 20.186], [8.252, 3.955, 22.618], [7.104, 5.461, 14.457], [6.839, 5.703, 23.099], [1.588, 2.206, 23.095], [1.833, 2.038, 20.87], [7.156, 5.688, 20.997], [9.62, 9.15, 20.772], [1.59, 9.205, 23.093], [8.317, 7.524, 20.495], [0.151, 2.203, 24.622], [3.231, 0.409, 20.368], [4.342, 2.144, 20.748], [2.958, 9.208, 24.568], [2.956, 5.709, 24.569], [4.253, 0.453, 24.198], [8.55, 4.03, 20.479], [1.901, 3.794, 18.978], [3.252, 3.928, 20.491], [6.077, 9.453, 17.267], [0.439, 9.057, 17.082], [2.978, 8.384, 16.63], [5.942, 9.39, 19.259], [3.003, 7.455, 22.611], [7.11, 9.303, 20.985], [5.398, 5.703, 24.621], [9.678, 2.281, 20.822], [8.207, 5.706, 24.574], [7.313, 2.799, 13.804], [5.852, 2.285, 19.322], [0.472, 3.956, 22.809], [4.625, 3.966, 19.012], [0.474, 7.456, 22.808], [0.151, 9.205, 24.621], [9.504, 7.455, 24.201], [6.67, 7.474, 19.273], [9.922, 0.542, 19.012], [0.688, 5.472, 18.925], [4.232, 5.845, 15.765], [0.484, 9.28, 19.282], [4.252, 3.952, 24.199], [8.253, 0.455, 22.616], [4.12, 6.873, 18.545], [8.209, 2.207, 24.576], [8.254, 7.454, 22.616], [0.528, 2.211, 19.318], [1.797, 5.589, 20.852], [6.84, 2.205, 23.101], [1.822, 9.325, 20.914], [7.154, 2.249, 20.992], [9.905, 3.828, 18.872], [3.002, 0.455, 22.612], [5.725, 0.455, 22.808], [9.505, 0.454, 24.199], [0.474, 0.455, 22.804], [1.588, 5.706, 23.095], [3.05, 7.367, 20.483], [5.399, 2.204, 24.625], [6.841, 9.204, 23.098], [8.53, 0.522, 20.557], [5.727, 7.454, 22.807], [9.503, 3.954, 24.202], [8.208, 9.207, 24.573], [5.842, 5.592, 19.344], [3.0, 3.955, 22.614], [0.15, 5.705, 24.623], [9.242, 2.368, 15.157], [10.041, 6.334, 17.232], [3.308, 6.764, 17.02], [1.948, 0.239, 18.612], [0.736, 3.95, 15.716], [5.551, 0.57, 16.545], [2.011, 10.177, 16.376], [4.273, 9.032, 20.392], [1.313, 7.801, 10.301], [8.215, 1.119, 13.918], [6.784, 0.683, 15.155], [9.564, 7.875, 16.928], [6.119, 7.682, 15.433], [5.956, 6.044, 15.732], [1.445, 7.465, 19.187], [0.423, 2.617, 14.94], [10.064, 0.45, 13.902], [5.765, 1.782, 11.767], [8.661, 7.953, 15.456], [7.643, 9.661, 13.492], [1.174, 1.329, 16.019], [5.898, 2.205, 17.272], [1.989, 5.835, 17.229], [7.334, 7.943, 13.829], [7.158, 0.555, 19.126], [3.737, 0.388, 16.0], [7.135, 3.977, 19.118], [6.462, 5.726, 17.25]]}, "run_times": ["melt and quench of 2 cells with the learned potential PET-MAD, 64 runs (172 atoms): 1,992 to 7,139 s each on 4 vCPUs (AMD EPYC, Intel Xeon).", "r²SCAN relaxation, 128 runs (172 atoms): 123 to 1,000 s each on 16 vCPUs (AMD EPYC, Intel Xeon).", "HSE06 single point, 4 runs (172 atoms): 624 to 1,039 s each on 16 vCPUs (AMD EPYC, Intel Xeon)."]}